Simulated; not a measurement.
{"formula": "LaAuZn", "space_group": "P6_3/mmc", "property": "Bader charges", "method": {"name": "r²SCAN, with Bader's analysis of the density", "program": "our DFT code", "known_error": "In our tests on over 100 crystals, our DFT code's and VASP's mean charges of an element differed by 0.01 e in the median, and by about 0.3 e at most, in perchlorates, where our DFT code's match a calculation with all the electrons."}, "notes": ["A Bader charge is not an oxidation state: in a salt it's usually smaller, and in an alloy it also counts how the atoms share the space.", "Our own script averages the atoms' charges, and gives any maximum of the density on a bond between two like atoms of a non-metal or metalloid to those atoms.", "Electrons between the atoms, as in an electride, count as an atom's unless the density has a maximum there.", "The values leave out spin–orbit coupling."], "values": {"mean_charges_e": {"La": 1.53, "Au": -1.39, "Zn": -0.14}, "mean_basin_volumes_Å3": {"La": 22.4, "Au": 29.0, "Zn": 18.4}}, "structure": {"cell": {"a": 4.625, "c": 7.532}, "sites": [["La", "2a", 0, 0, 0], ["Au", "2c", "1/3", "2/3", 0.25], ["Zn", "2d", "1/3", "2/3", 0.75]], "relaxed_in": "r²SCAN", "starting_structure": "a calculated one from the Alexandria database"}, "ground_state": {"method": "r²SCAN", "program": "our DFT code", "energy_above_hull_meV_per_atom": 0, "magnetic_order": "none"}, "run_times": {"this_property": ["Our DFT code, r²SCAN single point with Bader charges (6 atoms, 847 k-points): 24 s on 4 vCPUs (Intel Xeon)."]}}